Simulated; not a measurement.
{"formula": "In2Te5", "space_group": "C2/m", "property": "band gap under pressure", "method": {"name": "r²SCAN+rVV10, from cells of slightly less and more volume with the shape and atoms relaxed, at 0 K", "program": "dft", "known_error": "In our tests of r²SCAN on nine mostly stiff crystals without moments, the gap's dE/d ln V was on average 1.0 eV from the measured one and its dE/dP 7 meV per GPa, though a soft crystal's error per GPa can be many times that."}, "notes": ["Its molecules, chains or layers are only weakly bound to one another, so the modulus, and any slope per GPa, is rough.", "The slopes leave out spin–orbit coupling, which can change them.", "The remaining notes are on the crystal's structure and ground state.", "Without spin–orbit coupling, a narrow gap in r²SCAN+rVV10 of a compound of Sb, Te, Hg or Tl can be too wide as well as too narrow."], "values": {"gap_slope_with_pressure_meV_per_GPa": -137, "gap_slope_with_log_volume_eV": 2.55, "least_direct_gap_slope_with_log_volume_eV": 1.63, "hydrostatic_bulk_modulus_GPa": 18.6}, "structure": {"cell": {"a": 13.619, "b": 4.325, "c": 9.984, "beta": 124.38}, "sites": [["In", "4i", 0.3837, 0, 0.6017], ["Te", "2a", 0, 0, 0], ["Te", "4i", 0.1795, 0, 0.6185], ["Te", "4i", 0.3996, 0, 0.1051]], "relaxed_in": "r²SCAN+rVV10", "starting_structure": "a calculated one from the Alexandria database"}, "ground_state": {"method": "r²SCAN+rVV10", "program": "dft", "energy_above_hull_meV_per_atom": 0, "band_gap_eV": 0.82, "band_gap_with_spin_orbit_eV": 0.81, "magnetic_order": "none"}, "notes_on_the_results": {"notes": ["With 2% less and more volume (steps of 0.02 in ln V), and the shape and atoms relaxed, the pressure changes by +0.41 and −0.34 GPa, which is a bulk modulus of 18.6 GPa. Each 1% of volume changes a by 0.50%, b by 0.11% and c by 0.54%, and the angles too.", "The r²SCAN+rVV10 gap changes by −50 meV when squeezed and by +52 meV when stretched, so dE/d ln V is 2.55 eV and dE/dP is −136.7 meV per GPa.", "The least direct gap changes by −32 meV when squeezed and by +34 meV when stretched, so its dE/d ln V is 1.63 eV and its dE/dP is −87.5 meV per GPa."]}, "run_times": {"this_property": ["r²SCAN+rVV10 relaxation in a fixed cell, 9 runs (7 atoms, 180 k-points): from 8 s (1 step) to 19 s (4 steps) on 16 vCPUs (AMD EPYC), summing to 2.1 min.", "r²SCAN+rVV10 single point with band energies, 3 runs (7 atoms, 108 k-points, bands at 63 k-points): 7 to 9 s each on 16 vCPUs (AMD EPYC), summing to 24 s.", "Together these used 40 vCPU-minutes."]}}